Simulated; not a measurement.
{"formula": "Sr2BiF8", "space_group": "Immm", "property": "magnetic ground state among collinear orders", "method": {"name": "r²SCAN", "program": "dft", "known_error": "On oxides and halides that come out as metals without a U in our tests, it told rightly whether a magnet has a net moment or is an antiferromagnet in 25 of 44, and gave moments to 32 of 38 that have no magnetic order. Its competing phases and elements may have used any of our builds. Put on one zero, their energies agreed within 0.13 meV per atom in nine of ten, but about one magnetic run in fifty ended in another state."}, "notes": ["The values leave out spin–orbit coupling."], "caution": "Some of these results are doubtful; see the notes after them.", "structure": {"cell": {"a": 4.022, "b": 5.24, "c": 14.535}, "sites": [["Sr", "4i", 0, 0, 0.3233], ["Bi", "2a", 0, 0, 0], ["F", "4h", 0, 0.2707, 0.5], ["F", "4j", 0.5, 0, 0.2221], ["F", "8l", 0, 0.2532, 0.117]], "relaxed_in": "r²SCAN", "starting_structure": "a calculated one from the Alexandria database"}, "values": {"magnetic_order": "none", "kind_of_order_is_decided_in_this_method": false, "net_moment_μB_per_formula_unit": 0.0, "list_of_orders": [{"order": "parallel spins", "energy_meV_per_magnetic_atom": 0}, {"order": "no moments", "energy_meV_per_magnetic_atom": 1.0}]}, "ground_state": {"method": "r²SCAN", "program": "dft", "energy_above_hull_meV_per_atom": 78}, "notes_on_the_results": {"notes": ["By their coarse meshes of k-points, the list's energies can be several meV off.", "The magnetic order is undecided, since the lowest states are too close to rank with confidence. One of them has a net moment of 0.7 μB per formula unit, and the values are for another.", "This is the lowest state found from two collinear starts. The list's distances and energies, per magnetic atom, are from rougher runs with fewer k-points, on the structure relaxed from parallel spins. With the two compared states relaxed and with the full k-points, this state lies 0.1 meV per magnetic atom below parallel spins. The atoms that count as magnetic here are all of the Bi and 3/4 of the F.", "The ground state's Fermi level lies about 0.5 eV above a gap of about 0.9 eV, with 1 electron between them for every 11 atoms, and about 0.4 eV below a gap of about 5.6 eV, with 1 hole between them for every 11 atoms.", "By the formula's charges, its Bi has a partly filled s shell, so in the real crystal those ions may split into two valences and open a gap. In our tests BaBiO₃, SrBiO₃ and BiO₂ were metals with one Bi site, but had gaps in lower forms with two."]}}